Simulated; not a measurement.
{"formula": "IrGaGe", "space_group": "F-43m", "property": "optical response and colour of a metal", "method": {"name": "r²SCAN", "program": "dft", "known_error": "In our tests on 21 metals, its reflectance near 633 nm missed the measured one by 4 percentage points in the median, but by 19 to 28 in copper, TiN and AuAl₂, and in an earlier test by 38 in VN."}, "notes": ["The spectrum is that of independent particles, without local fields or spin–orbit coupling. The free electrons' damping isn't calculated, but taken as 0.1 eV. The transitions between bands are smeared by 0.1 eV, and their lifetimes, which would smooth peaks and dips, are left out.", "A reflectance is a flat surface's at normal incidence, and the colour is that of its mirror reflection in daylight. They and ε are means over polarisations. The film is free-standing and has that mean ε, and the sunlight is AM1.5G. The sphere is far smaller than the wavelength, and a value for a range is a mean over photon energy. The dip is the lowest clear local minimum from 390 to 750 nm, and its place is only rough.", "The lowest plasmon is taken as the first energy at which ε₁ rises through zero with an ε₂ under 2, or under 5 if that zero is sharp. The strongest peak of energy loss can lie far higher. Over 8 eV ε₁ often grazes zero, so the plasmon can be many eV wide, and another zero could have counted. Its energy hasn't been tested against measurement."], "values": {"unscreened_plasma_energy_of_free_electrons_eV": 7.18, "lowest_plasmon_eV": 19.6, "interband_onset_eV": null, "reflectance_percent": {"450 nm": 54, "550 nm": 44, "633 nm": 57, "650 nm": 63}, "permittivity_at_633_nm": {"ε1": -5.2, "ε2": 7.6}, "dip_in_reflectance": {"wavelength_nm": 570, "reflectance_percent": 43}, "interband_ε2": {"0.5 eV": 36, "0.75 eV": 38, "1 eV": 34, "1.25 eV": 25, "1.5 eV": 12, "2 eV": 7.3, "3 eV": 10, "5 eV": 5.6}, "plasmonic_quality_−ε1/ε2_at_633_nm": 0.69, "colour_CIELAB": {"L*": 74, "a*": 7, "b*": -7, "C*": 10}, "sunlight_absorbed_by_an_opaque_piece_percent": 31, "daylight_through_a_10_nm_film_percent": 36, "absorption_of_a_small_sphere_in_water_um2_per_um3": {"400 to 700 nm": 21, "700 to 1350 nm": 3.3}, "mean_interband_ε2_from_800_to_2500_nm": 29}, "structure": {"cell": {"a": 5.898}, "sites": [["Ir", "4a", 0, 0, 0], ["Ga", "4c", 0.25, 0.25, 0.25], ["Ge", "4d", 0.75, 0.75, 0.75]], "relaxed_in": "r²SCAN", "starting_structure": "a calculated one from the Alexandria database"}, "ground_state": {"method": "r²SCAN", "program": "dft", "energy_above_hull_meV_per_atom": 115, "magnetic_order": "none"}, "notes_on_the_results": {"notes": ["The mean ε₁ first rises through zero at 2.16 eV, but with an ε₂ of 10 that is too damped to count as a plasmon. The lowest zero that is sharp, or has little loss, is the plasmon at 19.60 eV.", "Up to 8 eV, the mean ε₂ of the transitions between bands has local peaks of 15 at 2.6 eV and 14 at 6.8 eV. It is already over 1 at 0.3 eV, the lowest energy that is looked at, so no onset is given. A clear window, in which it stays under 1 just above the plasmon, is looked for only where the plasmon lies under 5 eV.", "Between 0.5 and 5 eV, a small sphere of it in water absorbs with its most prominent peak at 4.32 eV, where its cross-section for each volume is 71 μm² per μm³ and ε is −1.8 + 6.0i. The sphere's plasmon needs ε₁ near −3.5 and a small ε₂."]}, "run_times": {"this_property": ["r²SCAN single point with independent-particle optics (3 atoms, 11×11×11 k-mesh, 44 bands, k·p interpolation between the k-points): 24 s on 4 vCPUs (Intel Xeon)."]}}